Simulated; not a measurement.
{"formula": "V2Rh6Pt", "space_group": "C2/m", "property": "Bader charges", "method": {"name": "r²SCAN, with Bader's analysis of the density", "program": "our DFT code", "known_error": "In our tests on over 100 crystals, our DFT code's and VASP's mean charges of an element differed by 0.01 e in the median, and by about 0.3 e at most, in perchlorates, where our DFT code's match a calculation with all the electrons."}, "notes": ["A Bader charge is not an oxidation state: in a salt it's usually smaller, and in an alloy it also counts how the atoms share the space.", "Our own script averages the atoms' charges, and gives any maximum of the density on a bond between two like atoms of a non-metal or metalloid to those atoms.", "Electrons between the atoms, as in an electride, count as an atom's unless the density has a maximum there.", "The values leave out spin–orbit coupling."], "structure": {"cell": {"a": 8.428, "b": 3.839, "c": 8.008, "beta": 107.96}, "sites": [["V", "4i", 0.3298, 0, 0.7751], ["Rh", "4i", 0.0022, 0, 0.6678], ["Rh", "4i", 0.3324, 0, 0.449], ["Rh", "4i", 0.3352, 0, 0.1123], ["Pt", "2a", 0, 0, 0]], "relaxed_in": "r²SCAN", "starting_structure": "a calculated one from the Alexandria database"}, "values": {"mean_charges_e": {"V": 1.29, "Rh": -0.32, "Pt": -0.69}, "mean_basin_volumes_Å3": {"V": 9.2, "Rh": 14.7, "Pt": 16.8}}, "ground_state": {"method": "r²SCAN", "program": "our DFT code", "energy_above_hull_meV_per_atom": 77, "magnetic_order": "none"}, "run_times": {"this_property": ["Our DFT code, r²SCAN single point with Bader charges (9 atoms, 768 k-points): 15 s on 16 vCPUs (AMD EPYC)."]}}